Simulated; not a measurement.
{"formula": "C12H18Al2Cl6S2", "space_group": "C2/c", "property": "point defect", "of": {"defect": "C vacancy", "site_is_one_of": [["C", "8f", 0.0261, 0.1825, 0.7267], ["C", "8f", 0.0281, 0.4059, 0.7307], ["C", "8f", 0.0481, 0.0659, 0.6894], ["C", "8f", 0.0541, 0.2946, 0.7086], ["C", "8f", 0.1721, 0.5109, 0.0601], ["C", "8f", 0.2415, 0.0659, 0.8824]]}, "method": {"name": "r²SCAN+rVV10 supercell at one k-point, searched from several starting structures in PBEsol, corrected for its size, and set against HSE06's band edges", "program": "VASP 6.6.1, with our DFT code for the band edges and the permittivity, and pydefect 0.10.1 for the correction"}, "notes": ["Charges from +2 to −2 were calculated, in a supercell of 80 atoms whose images lie 10.6 Å apart. There, at one mean-value k-point, away from Γ, VASP relaxed 16 defect structures with PBEsol, and then, with r²SCAN+rVV10, the best at each charge that the defect held. A relaxation stops, often at its first step in the second functional, once it is predicted to gain under 4 meV more in the first or 8 meV in the second, and that gain is counted. One that runs out of steps may have up to 50 meV left. The size correction (after Kumagai and Oba) uses a static permittivity of 3.1 to 3.6 by axis. Of the six sites that C has, only three were calculated.", "Only the nearest neighbours are listed, so longer bonds may be left out.", "The remaining notes are on the crystal's structure and ground state.", "In a crystal of molecules, the gap in r²SCAN+rVV10 was typically 35 to 45% narrower than by G₀W₀ in our tests."], "caution": "Some of these results are doubtful; see the notes after them.", "values": {"stable_charges": null, "transition_levels": null, "formation_energy_with_fermi_level_at_valence_band_top_eV": null, "formation_energy_with_fermi_level_in_mid_gap_eV": null}, "structure": {"cell": {"a": 18.17, "b": 10.844, "c": 13.141, "beta": 127.4}, "sites": [["Al", "8f", 0.1364, 0.1983, 0.2145], ["C", "8f", 0.0261, 0.1825, 0.7267], ["C", "8f", 0.0281, 0.4059, 0.7307], ["C", "8f", 0.0481, 0.0659, 0.6894], ["C", "8f", 0.0541, 0.2946, 0.7086], ["C", "8f", 0.1721, 0.5109, 0.0601], ["C", "8f", 0.2415, 0.0659, 0.8824], ["H", "8f", 0.0116, 0.0043, 0.8645], ["H", "8f", 0.0505, 0.5077, 0.216], ["H", "8f", 0.0711, 0.0855, 0.6313], ["H", "8f", 0.0952, 0.2941, 0.674], ["H", "8f", 0.1137, 0.4485, 0.0235], ["H", "8f", 0.1783, 0.4296, 0.6319], ["H", "8f", 0.1562, 0.5674, 0.9805], ["H", "8f", 0.2485, 0.1299, 0.9518], ["H", "8f", 0.224, 0.1174, 0.7992], ["S", "8f", 0.1393, 0.0273, 0.3265], ["Cl", "8f", 0.0052, 0.2511, 0.3969], ["Cl", "8f", 0.1742, 0.1346, 0.099], ["Cl", "8f", 0.2298, 0.329, 0.3543]], "relaxed_in": "r²SCAN+rVV10", "starting_structure": "a measured one from the Crystallography Open Database"}, "ground_state": {"method": "r²SCAN+rVV10", "program": "our DFT code", "energy_above_hull_meV_per_atom": 57, "magnetic_order": "none"}, "notes_on_the_results": {"notes": ["The band edges are HSE06's, by our DFT code, 5.2 eV apart. Aligned by the mean electrostatic potential, HSE06's valence-band top lies 0.38 eV below r²SCAN+rVV10's, and its conduction-band bottom 0.38 eV above r²SCAN+rVV10's, whose gap is 4.44 eV with the supercell's settings. Unless it is said below, a deep level stays put while those edges move, so its depth changes by that edge's shift.", "The defect's levels aren't settled, since at a charge of +2 and −2 the whole cell rearranged. Started from the same rearrangement, the perfect supercell gains nothing that matters in PBEsol, so the rearrangement is the defect's own, and reaches too far for this cell.", "The study goes on without counting those runs of the defect, so none of the numbers below is settled. That leaves no calculated state at a charge of +2 and −2, though one there may be stable. It may lie far lower, so any formation energy below may be far too high, and any charge beyond those that were calculated is a guess. As the Fermi level rises through the gap, the defect's charge goes from +1 to 0, then −1. (+1/0) lies 0.28 eV above the valence-band top and 4.91 eV below the conduction-band bottom. (0/−1) lies 4.05 eV above the valence-band top and 1.15 eV below the conduction-band bottom.", "At a charge of 0, one H atom nearby moves 2.6 Å, into the empty site, and then has 1 C at 1.11 Å, while one other H atom moves 1.4 Å towards the site, and 3 atoms have between them formed 2 C–C bonds of 1.52 Å. At a charge of −1, with one unpaired electron and 91% of the atoms' spin on five C, one H atom nearby moves 2.6 Å, into the empty site, and then has 1 C at 1.10 Å, while one other H atom moves 1.5 Å, and 3 atoms have between them formed 2 C–C bonds of 1.53 Å. At a charge of +1, with one unpaired electron and 67% of the atoms' spin on two C, one H atom nearby moves 2.6 Å, into the empty site, and then has 1 C at 1.11 Å, while one other H atom moves 1.4 Å towards the site, and 3 atoms have between them formed 2 C–C bonds of 1.50 to 1.54 Å.", "Formation energy, not settled: 0.95 eV with the Fermi level in mid-gap (0.66 eV at the valence-band top and −0.20 eV at the conduction-band bottom), with a chemical potential, counted from the element at 0 K, of 0.00 eV for C, in equilibrium with elemental C and solid CH₄ from the Materials Project. By these energies the crystal can't form from Cl₂ and H₂ at 1000 K and 1 bar (−1.20 eV for Cl and −0.71 eV for H), so, of the growths that its competing phases allow, the one that needs the least of those gases is taken, whether or not it is the best. Where the energy is below zero, the defect would form until it had moved the Fermi level. These energies put the crystal 57 meV per atom above its competing phases of other formulas, so it is taken as level with them, which narrows the chemical potentials' range or fixes them.", "At a charge of −1 the defect can capture a hole from the valence-band top, which frees 4.05 eV. Its luminescence isn't settled, since its levels aren't, so these numbers are only for information. The atoms then move, by 6.2 amu^½ Å in mass-weighted distance, and give 1.43 eV to phonons, so the emission peaks at 2.62 eV. Of that relaxation, 0.15 eV is the correction for the cell's size, mostly for the ions' polarisation beyond it. The motion and its forces are only those within the cell. By the forces that set off that motion, the phonons' mean energy is 31 meV, and so the Huang–Rhys factor is 45. That makes the band 0.50 eV wide at half its height in the cold, and 0.68 eV at 300 K. The two states' parabolas cross 1.2 eV up, which is the classical barrier to capture without light. Any error in HSE06's gap passes into these energies.", "At a charge of +2 and −2 at least one starting structure didn't settle, or rearranged the whole cell, and is left out. It didn't settle on every site, so a lower one may have been missed.", "These further numbers aren't settled. States at a charge of +2 and −2 aren't counted, since the whole cell rearranged. If they are counted, then by r²SCAN+rVV10's own states, at +2, +1, 0, −1 and −2, (0/−2) lies 1.29 eV below the conduction-band bottom, and the uncounted state at a charge of +2 misses being stable by 2.91 eV.", "The remaining notes are on the crystal's structure and ground state.", "The crystal's relaxation moved far from the starting structure.", "Its volume ends 8% smaller than in the measured structure from which it began. The calculation leaves out thermal and zero-point expansion."], "on_the_method": {"known_error": "This sort of defect wasn't checked systematically, but donors' levels deeper than 0.1 eV were 0.4 eV from measured ones on average, and anion vacancies' 0.6 eV; formation energies were 0.5 eV off for Schottky and Frenkel pairs, nearly all in halides, and a like calculation of neutral oxygen vacancies was 0.8 eV off."}}, "run_times": {"this_property": ["Our DFT code, r²SCAN single point, 2 runs (80 atoms): 9 s (16 k-points) and 35 s (45 k-points) on 16 vCPUs.", "Our DFT code, r²SCAN single point with band energies, 4 runs (80 atoms): from 20 s (3×3×3 k-mesh, bands at 4 k-points) to 49 s (16 k-points, bands at 48 k-points) on 16 vCPUs (Intel Xeon), summing to 2.1 min.", "Our DFT code, HSE06 single point with band energies (80 atoms, 9 k-points, bands at 3 k-points): 4.8 min on 32 vCPUs (Intel Xeon).", "Our DFT code, r²SCAN DFPT Γ-point phonons, permittivity and Born charges with their ground state (80 atoms, 16 k-points, further k-points of its own for the field's response): 2.6 min on 16 vCPUs (AMD EPYC).", "pydefect, finite-size charge corrections, 21 runs: 2 to 4 s each on 4 vCPUs, summing to 53 s.", "Its runs, timed or not, include those on the perfect crystal, and any on an element, but not those behind its hull of competing phases."]}}